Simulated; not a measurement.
{"formula": "Ru2MnGa", "space_group": "Fm-3m", "property": "vacancy", "of": {"defect": "Mn vacancy", "charge": 0}, "method": {"name": "r²SCAN supercell, relaxed in a fixed cell", "program": "dft", "known_error": "In 25 pure metals the vacancy's energy was 0.3 eV from the measured one on average and up to 1.1 eV off; no alloy or metallic compound was checked, and of magnetic compounds only two oxides, whose O vacancies were 0.3 and 0.9 eV too high."}, "notes": ["It is in an antiferromagnetic supercell of 56 atoms that repeats every 9.4 Å.", "In the compound the chemical potential of Mn is at most its element's, and wherever it is lower, the vacancy costs less by as much.", "The remaining notes are on the crystal's structure and ground state.", "r²SCAN can give a metal moments that are too large, or that the real one lacks, and can choose the wrong order."], "structure": {"cell": {"a": 5.958}, "sites": [["Ru", "8c", 0.25, 0.25, 0.25], ["Mn", "4a", 0, 0, 0], ["Ga", "4b", 0.5, 0.5, 0.5]], "relaxed_in": "r²SCAN", "starting_structure": "a calculated one from the Materials Cloud three-dimensional crystals database, as copied in the data set Massive Atomic Diversity"}, "values": {"formation_energy_with_its_atom_put_in_its_element_eV": 3.55, "the_same_with_no_atom_moved_eV": 3.61, "element_as": "antiferromagnetic δ-Mn (space group Im-3m, lower in r²SCAN than its usual form)", "change_of_net_moment_muB": 1.1}, "ground_state": {"method": "r²SCAN", "program": "dft", "energy_above_hull_meV_per_atom": 0, "magnetic_order": "antiferromagnetic"}, "notes_on_the_results": {"notes": ["Relaxing moves the nearest atoms: 8 Ru by under 0.01 Å; 6 Ga by 0.02 Å inwards.", "A learned potential (PET-OMat) gave DFT its first guess, and found no other low minimum by pushing the atoms around this vacancy."]}, "run_times": {"this_property": ["The learned potential PET-OMat, relaxations of a supercell with a vacancy (55 atoms, 1 defect position): 33 s on 16 vCPUs (AMD EPYC).", "r²SCAN relaxation in a fixed cell, 2 runs (3×3×3 k-mesh, spin-polarised, 4 steps): 34 s (56 atoms) and 36 s (55 atoms) on 16 vCPUs (AMD EPYC).", "r²SCAN single point, 3 runs (spin-polarised): from 12 s (8 atoms, 1,512 k-points) to 2.9 min (55 atoms, 6×6×6 k-mesh) on 16 vCPUs (AMD EPYC), summing to 3.6 min.", "r²SCAN single point (8 atoms, 189 k-points, spin-polarised): 12 s on 4 vCPUs (AMD EPYC).", "Together these used 86 vCPU-minutes.", "Its runs, timed or not, include those on the perfect crystal, but not any shared ones behind its element's energy."]}}